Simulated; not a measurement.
{"title": "HCl splitting its H–Cl bond, from starts over AlF and N, on AlN(0001), with three F for every four top Al atoms, at site 2", "sort": "a cation's further halogenation", "process": "chemical etching, by neutral molecules or atoms in a vacuum, with no ions, light or solvent", "equation": "*AlF + HCl(g) → *AlF–Cl + H (on 1 N), where Cl115 is shared with Al89", "notation": "A star marks an atom that is bound to the rest of the solid, a dot a dangling bond, and (g) one molecule or atom in the gas. A cation is written with every halogen that touches it, shared ones included, and without its other anions, so that isn't its valence.", "surface": "AlN(0001), with three F for every four top Al atoms.", "molecules": ["HCl, hydrogen chloride"], "series": [{"series": "A molecule parts over two of the surface's atoms (the proton's relay: none; the surface: AlN(0001), with three F for every four top Al atoms; the site: 2; the cation's halogens: F; the atoms to which its halves are drawn: Al and N)", "what_changes": "the etchant", "here": "HCl"}, {"series": "A molecule parts over two of the surface's atoms (the etchant: HCl; the proton's relay: none; the cation's halogens: F; the atoms to which its halves are drawn: a cation and N)", "what_changes": "the surface and its site", "here": "AlN(0001), with three F for every four top Al atoms; site 2, Al and N"}], "method": {"slab": "The slab was cut from the bulk crystal, with 4 bilayers, and H on three in four of the back's N atoms, which fills its bands. The lowest 2 bilayers and those H are held. The top's arrangement is the lowest in DFT of several that annealing with the learned potential PET-MAD-S proposed. For this record DFT relaxed all but the 57 held atoms of the slab's 114 (Al₄₈N₄₈H₉F₉), in a periodic cell of 10.75 by 10.75 Å at 120° (1.00 nm²) that is 27.5 Å high. The cell's sides and the held atoms' places were set beforehand, with our DFT code, another plane-wave PAW code.", "dft": "Plane-wave PAW DFT in VASP 6.6.1, with a cutoff of 500 eV, the Γ point alone, Gaussian smearing of 0.01 eV and a dipole correction. Each gas is one molecule in a box, at the same cutoff. The PAW datasets are VASP's Al, Cl_h, F_GW_new, H_GW and N_GW_new, whose projectors are applied in real space on slabs. Structures were converged on r²SCAN+rVV10's own forces, to 0.03 eV/Å unless a doubt says otherwise, by our optimiser, in which a learned potential only chooses the next point. A few later relaxations took BFGS steps instead. Each energy is then a single point from a fresh start, with its total moment held at a whole number. Where a closed shell on a slab had orbitals that polarise easily, or a narrow gap, a start with opposed moments was tried too, and a triplet if that won, if the gap was narrow or, in r²SCAN+rVV10, if one atom had filled and empty levels close together. A molecule with a small gap was tried at other total moments. Other methods began from r²SCAN+rVV10's moments, and on a slab kept an open shell's total. The lowest state is given, and that search can miss a lower one. The values in HSE06-D3(BJ), rev-vdW-DF2 and RPBE are such single points on r²SCAN+rVV10's structures, and not those methods' own minima or saddles. RPBE has no dispersion term, so can put a state that dispersion binds, as it does a large adsorbed molecule, far too high. Short launches in RPBE start each run, seed its spins, and print the charges of r²SCAN+rVV10's orbitals, which they then hold still. Their energies and forces, of which VASP can warn, aren't used. HSE06's exact exchange is on VASP's coarser grid (PRECFOCK = Fast), which by an estimate puts about 1% of such cases off by 0.02 to 0.05 eV, or over 10% of a small value.", "search": "Paths were searched with the potential PET-MAD (PET-MAD-S 1.6, learned from r²SCAN without spin), with D3(BJ) added. From 3 choices of reacting atoms it relaxed 375 poses with the bonds half made, tried to climb from 16 of them to saddles, and drove the bonds from 78 other starts, and found 4 paths, repeats included. 3 of the lowest paths were then tried in DFT. The record gives one that runs downhill from the gas if there is one, and otherwise the lowest, preferring those without side reactions. Each saddle has a negative curvature in DFT, and was followed down on both sides. A lower path, or another reaction altogether, may exist. Any barrier between the gas and the path's start wasn't searched for in DFT. Beside those counts, a second search from 27 new starts, with another learned potential, offered DFT two further paths.", "zero_point_terms": "They are harmonic, from the vibrations of 10 atoms at and around the reacting bonds, with all the others held. DFT's are from central differences of 0.03 Å, which soften the turning of an X–H, so that a free H₂'s or HF's reads up to about 200i cm⁻¹. "}, "known_errors": ["This sort of step hasn't been checked against measurements. Where 17 saddles from the same search were set against experiments, mostly for small molecules on silicon and metals, r²SCAN+rVV10's energy from the gas was off by 0.38 eV on average (70% of their mean size), and too low in 16. These checks, and any counts of repeated searches, are from calculations in our DFT code, another code. The quickest 26 of 28 steps that were searched afresh in both codes had the same sort of outcome, though in one a search found only a part of the path. Their r²SCAN+rVV10 barriers and other energies differed by a mean 0.018 eV (under 2%), and by at most 0.05 eV but for two reaction energies (0.13 and 0.28 eV), whose searches probably found different products. The other 2 weren't compared.", "In a random 44 steps with a whole barrier, a harder search from another seed moved that by a mean 0.04 eV (3%), and lowered no highest saddle by over 0.05 eV, but in two it found only a barrier 0.3 or 0.5 eV (5 or 48%) higher. Of eight with a partial or stray path, it lowered one by 1.05 eV (75% of those barriers' mean). Of 11 with no barrier, it gave a saddle in one. ", "Energies are electronic ones, extrapolated to no smearing, with no zero-point, thermal or entropy terms and no spin–orbit coupling. They hold for this slab and coverage, and the slab's size wasn't varied for this case."], "doubts": ["Some of these results are doubtful; see the notes after them."], "reacting_bonds": {"mechanism_searched": "The molecule's Cl goes to Al. Its H is drawn towards N, but may end elsewhere.", "site_and_mechanism": "over two bonded atoms", "bonds_to_form": ["Al92–Cl115"], "bonds_to_break": ["Cl115–H116"], "pairs_that_the_search_drew_together": ["N79–H116"], "bonds_free_to_break_or_stay": ["Al92–N79"]}, "outcome": "Three saddles were found on the path. The reacting atom loses a halogen on the way, so the path doesn't end in the named product. On its path the gas has already split at other atoms by intermediate 1, at -0.95 eV in r²SCAN+rVV10, and the way on to the named cation is uphill. The lowest product found is another form of *AlF–Cl + H (on 1 N).", "values": [{"quantity": "barrier, for a later part of the step, on a path to another product", "definition": "The energy of saddle 1 less that of the path's start. It's the path's largest rise from a minimum to a later saddle.", "eV": {"r²SCAN+rVV10": 1.46, "HSE06-D3(BJ)": 1.52, "rev-vdW-DF2": 1.33, "RPBE": 1.47}, "agreement": "The slab's 3 methods with dispersion span 0.19 eV, or 13% of r²SCAN+rVV10's value.", "zero_point_term_to_add_eV": {"r²SCAN+rVV10": -0.09}}, {"quantity": "saddle's energy from the gas, for a later part of the step, on a path to another product", "definition": "The energy of saddle 1 less that of the reactants apart. It's negative where the saddle lies below the gas's level.", "eV": {"r²SCAN+rVV10": 0.23, "HSE06-D3(BJ)": 0.32, "rev-vdW-DF2": 0.37, "RPBE": 1.05}, "agreement": "The slab's 3 methods with dispersion agree on the sign, and span 0.14 eV, or 61% of r²SCAN+rVV10's value. RPBE, without dispersion, has the same sign as r²SCAN+rVV10.", "zero_point_term_to_add_eV": {"r²SCAN+rVV10": 0.0}}, {"quantity": "reverse barrier, for a part of the step, on a path to another product", "definition": "The energy of saddle 1 less that of intermediate 1. It's the largest such rise on the way back from the path's end.", "eV": {"r²SCAN+rVV10": 1.18, "HSE06-D3(BJ)": 1.2, "rev-vdW-DF2": 1.01, "RPBE": 1.01}, "agreement": "The slab's 3 methods with dispersion span 0.19 eV, or 16% of r²SCAN+rVV10's value.", "zero_point_term_to_add_eV": {"r²SCAN+rVV10": -0.17}}, {"quantity": "adsorption energy", "definition": "The energy of the path's start less that of the reactants apart. It's negative where the gas binds, before it reacts. Only places near the reacting sites were searched.", "eV": {"r²SCAN+rVV10": -1.22, "HSE06-D3(BJ)": -1.2, "rev-vdW-DF2": -0.96, "RPBE": -0.41}, "agreement": "The slab's 3 methods with dispersion agree on the sign, and span 0.26 eV, or 21% of r²SCAN+rVV10's value. RPBE, without dispersion, has the same sign as r²SCAN+rVV10.", "zero_point_term_to_add_eV": {"r²SCAN+rVV10": 0.09}}, {"quantity": "reaction energy, with further reactions", "definition": "The energy of the path's end less that of the reactants apart. It's negative where the step releases energy. The product is the minimum in which this path ends, and may not be the lowest. It isn't that of the equation as written, since other bonds have changed too (in the path's end, Al92–F110 parted).", "eV": {"r²SCAN+rVV10": -0.72, "HSE06-D3(BJ)": -0.55, "rev-vdW-DF2": -0.56, "RPBE": 0.31}, "agreement": "The slab's 3 methods with dispersion agree on the sign, and span 0.17 eV, or 24% of r²SCAN+rVV10's value. RPBE, without dispersion, has the opposite sign to r²SCAN+rVV10.", "zero_point_term_to_add_eV": {"r²SCAN+rVV10": 0.13}}, {"quantity": "reaction energy to the lowest product found", "definition": "The energy of the same bond's splitting, to the lowest product found, which was built from another halogen's product of this step, and relaxed by DFT. No path to that product was calculated. This case's series take this value. In it N79 is bonded to H116, Al67, Al91 and Al89; N80 is bonded to Al92, Al96, Al93 and Al68; Al92 is bonded to F110, N83, N80 and Cl115; Cl115 is bonded to Al92; H116 is bonded to N79. The lowest product also has Al85–F114 and Al87–F110 formed, and N79–Al92 parted, which its energy includes.", "eV": {"r²SCAN+rVV10": -1.3, "HSE06-D3(BJ)": -1.18, "rev-vdW-DF2": -1.03, "RPBE": -0.25}, "agreement": "The slab's 3 methods with dispersion agree on the sign, and span 0.27 eV, or 21% of r²SCAN+rVV10's value. RPBE, without dispersion, has the same sign as r²SCAN+rVV10."}], "states": {"about": "All of these are r²SCAN+rVV10's, unless a key names another method. An atom's number is its place in the cell, and a bonded neighbour is any atom within about 1.3 times the sum of the covalent radii, which at a saddle can be a mere contact. Energies count from the surface before the step, with any arriving gas far away. An imaginary wavenumber is from DFT's curvature along a direction that the optimiser's model gave, so its size is roughly a lower limit. Stiff vibrations are the harmonic ones above 1300 cm⁻¹, of the atoms around the reacting bonds alone. A slab's gap and edges are those of the whole thin slab at its k-points, surface states and underside included, so they aren't the material's own. Where a molecule has no bound empty level, its LUMO is a state of its box. The dipole is the whole cell's, and is positive where its positive end is on top. Bader's charges are from VASP's smooth valence density, in basins that critic2 found, and in tests lay up to 0.23 e from those of our DFT code (about 6% of Si's, and 10% of H's). ", "in_order": [{"state": "the surface before the step", "is": "a minimum", "lengths_Å": {"Al92–N79": 1.93}, "bonded_neighbours_Å": {"N79": "Al91 1.91, Al92 1.93, Al67 1.94, Al89 1.95", "Al92": "F110 1.67, N80 1.91, N79 1.93, N83 1.93"}, "bader_charges_e": {"N79": -2.37, "Al92": 2.43}, "gap_eV": {"r²SCAN+rVV10": 3.46, "HSE06-D3(BJ)": 3.94}, "band_edges_from_the_vacuum_eV": {"r²SCAN+rVV10": {"highest_filled": -8.38, "lowest_empty": -4.92}, "HSE06-D3(BJ)": {"highest_filled": -9.04, "lowest_empty": -5.1}}, "dipole_e_Å": -2.27}, {"state": "the arriving gas", "is": "a molecule of HCl", "lengths_Å": {"Cl115–H116": 1.28}, "stiff_vibrations_per_cm": [2979], "bonded_neighbours_Å": {"Cl115": "H116 1.28", "H116": "Cl115 1.28"}, "bader_charges_e": {"Cl115": -0.3, "H116": 0.3}, "homo_lumo_gap_eV": {"r²SCAN+rVV10": 7.79, "HSE06-D3(BJ)": 8.3}}, {"state": "the path's start", "is": "a minimum", "energy_eV": -1.22, "lengths_Å": {"Al92–Cl115": 3.62, "Cl115–H116": 1.4, "N79–H116": 2.85, "Al92–N79": 1.9}, "stiff_vibrations_per_cm": [1646], "bonded_neighbours_Å": {"N79": "Al91 1.89, Al67 1.89, Al92 1.90, Al89 1.90", "Al92": "F110 1.73, N80 1.89, N79 1.90, N83 1.90", "Cl115": "H116 1.40, Al89 2.30", "H116": "Cl115 1.40"}, "bader_charges_e": {"N79": -2.39, "Al92": 2.43, "Cl115": -0.53, "H116": 0.52, "sum over the atoms from the gas": -0.01}, "gap_eV": {"r²SCAN+rVV10": 3.44, "HSE06-D3(BJ)": 3.93}, "dipole_e_Å": -2.4, "other_bonds_since_the_reactants": "Al89–Cl115 formed, and Al89–F108, Al89–F109 and Al94–F112 parted"}, {"state": "saddle 1", "is": "a saddle", "energy_eV": 0.23, "lengths_Å": {"Al92–Cl115": 3.34, "Cl115–H116": 1.42, "N79–H116": 1.54, "Al92–N79": 1.94}, "angles_deg": {"H116–Cl115–Al92": 31, "N79–Al92–Cl115": 59}, "imaginary_wavenumber_per_cm": 549, "stiff_vibrations_per_cm": [1570], "bonded_neighbours_Å": {"N79": "Al92 1.94, Al91 1.94, Al67 2.01, Al89 2.07", "Al92": "N83 1.86, N80 1.93, N79 1.94, F110 1.88", "Cl115": "H116 1.42, Al89 2.34", "H116": "Cl115 1.42"}, "bader_charges_e": {"N79": -2.27, "Al92": 2.42, "Cl115": -0.49, "H116": 0.37, "sum over the atoms from the gas": -0.12}, "gap_eV": {"r²SCAN+rVV10": 3.4, "HSE06-D3(BJ)": 3.89}, "dipole_e_Å": -2.15, "other_bonds_since_the_reactants": "Al89–Cl115 and Al95–F110 formed, and Al89–F108 parted"}, {"state": "intermediate 1", "is": "a minimum", "energy_eV": -0.95, "lengths_Å": {"Al92–Cl115": 3.12, "Cl115–H116": 2.48, "N79–H116": 1.01, "Al92–N79": 1.87}, "stiff_vibrations_per_cm": [3571], "bonded_neighbours_Å": {"N79": "H116 1.01, Al92 1.87, Al67 1.89, Al91 1.91", "Al92": "N83 1.86, N79 1.87, N80 1.91, F110 1.98", "Cl115": "Al89 2.15", "H116": "N79 1.01"}, "bader_charges_e": {"N79": -1.99, "Al92": 2.42, "Cl115": -0.78, "H116": 0.34, "sum over the atoms from the gas": -0.43}, "gap_eV": {"r²SCAN+rVV10": 3.43, "HSE06-D3(BJ)": 3.92}, "dipole_e_Å": -2.29, "other_bonds_since_the_reactants": "Al85–F113, Al89–Cl115 and Al95–F110 formed, and N79–Al89, Al89–F108 and Al95–F113 parted"}, {"state": "saddle 2", "is": "a saddle", "energy_eV": -0.89, "lengths_Å": {"Al92–Cl115": 3.02, "Cl115–H116": 2.58, "N79–H116": 1.01, "Al92–N79": 1.85}, "angles_deg": {"H116–Cl115–Al92": 51, "N79–Al92–Cl115": 72}, "stiff_vibrations_per_cm": [3545], "bonded_neighbours_Å": {"N79": "H116 1.01, Al92 1.85, Al67 1.87, Al91 1.92", "Al92": "N79 1.85, N83 1.86, N80 1.88, F110 2.28", "Cl115": "Al89 2.16", "H116": "N79 1.01"}, "bader_charges_e": {"N79": -1.98, "Al92": 2.4, "Cl115": -0.78, "H116": 0.34, "sum over the atoms from the gas": -0.44}, "gap_eV": {"r²SCAN+rVV10": 3.41, "HSE06-D3(BJ)": 3.89}, "dipole_e_Å": -2.23, "other_bonds_since_the_reactants": "Al85–F113, Al89–Cl115, Al91–F110 and Al95–F110 formed, and N79–Al89, Al89–F108 and Al92–F110 parted"}, {"state": "intermediate 2", "is": "a minimum", "energy_eV": -0.89, "lengths_Å": {"Al92–Cl115": 2.92, "Cl115–H116": 2.62, "N79–H116": 1.01, "Al92–N79": 1.85}, "other_bonds_since_the_reactants": "Al85–F113, Al89–Cl115, Al91–F110 and Al95–F110 formed, and N79–Al89, Al89–F108 and Al92–F110 parted"}, {"state": "saddle 3", "is": "a saddle", "energy_eV": -0.71, "lengths_Å": {"Al92–Cl115": 2.51, "Cl115–H116": 2.92, "N79–H116": 1.02, "Al92–N79": 1.87}, "angles_deg": {"H116–Cl115–Al92": 55, "N79–Al92–Cl115": 86}, "stiff_vibrations_per_cm": [3424], "bonded_neighbours_Å": {"N79": "H116 1.02, Al92 1.87, Al67 1.88, Al91 1.94", "Al92": "N79 1.87, N80 1.89, N83 1.91, Cl115 2.51", "Cl115": "Al89 2.35, Al92 2.51", "H116": "N79 1.02"}, "bader_charges_e": {"N79": -1.95, "Al92": 2.4, "Cl115": -0.81, "H116": 0.29, "sum over the atoms from the gas": -0.52}, "gap_eV": {"r²SCAN+rVV10": 3.41, "HSE06-D3(BJ)": 3.88}, "dipole_e_Å": -1.88, "other_bonds_since_the_reactants": "Al85–F113, Al89–Cl115, Al91–F110 and Al95–F110 formed, and N79–Al89 and Al92–F110 parted"}, {"state": "the path's end", "is": "a minimum", "energy_eV": -0.72, "lengths_Å": {"Al92–Cl115": 2.54, "Cl115–H116": 2.98, "N79–H116": 1.02, "Al92–N79": 1.88}, "stiff_vibrations_per_cm": [3416], "bonded_neighbours_Å": {"N79": "H116 1.02, Al92 1.88, Al67 1.89, Al91 1.94", "Al92": "N79 1.88, N80 1.89, N83 1.91, Cl115 2.54", "Cl115": "Al89 2.36, Al92 2.54", "H116": "N79 1.02"}, "bader_charges_e": {"N79": -1.95, "Al92": 2.4, "Cl115": -0.82, "H116": 0.3, "sum over the atoms from the gas": -0.52}, "gap_eV": {"r²SCAN+rVV10": 3.39, "HSE06-D3(BJ)": 3.87}, "dipole_e_Å": -1.83, "other_bonds_since_the_reactants": "Al85–F113, Al89–Cl115, Al90–F111, Al91–F110 and Al95–F110 formed, and N79–Al89 and Al92–F110 parted"}]}, "structures": {"about": "Positions in Å of the reacting groups and the atoms that hold them, with the vacuum along +z. The minima and saddles are r²SCAN+rVV10's. The slab is periodic in its plane, so two bonded atoms may be printed a cell apart.", "the path's start": "Al67 3.57 6.22 12.57; N79 3.56 6.22 14.47; N80 3.56 9.31 14.49; N83 6.33 7.75 14.58; Al89 1.76 6.18 15.07; Al91 4.46 4.64 15.00; Al92 4.49 7.77 15.05; F110 4.43 7.66 16.77; Cl115 2.12 6.27 17.33; H116 3.31 6.99 17.20", "saddle 1": "Al67 3.56 6.19 12.62; N79 3.54 6.13 14.63; N80 3.60 9.22 14.58; N83 6.39 7.87 14.42; Al89 1.54 6.14 15.17; Al91 4.55 4.52 14.99; Al92 4.65 7.67 15.02; F110 5.51 6.66 16.35; Cl115 2.49 6.50 17.28; H116 3.32 6.25 16.15", "saddle 2": "Al67 3.63 6.19 12.46; N79 3.81 6.12 14.32; N80 3.54 9.22 14.54; N83 6.32 7.85 14.51; Al89 1.08 6.16 15.61; Al91 4.70 4.60 15.10; Al92 4.53 7.69 14.99; F110 5.58 6.11 16.26; Cl115 2.63 6.57 17.05; H116 2.83 5.99 14.54", "saddle 3": "Al67 3.63 6.19 12.45; N79 3.75 6.10 14.33; N80 3.48 9.28 14.56; N83 6.24 7.83 14.61; Al89 1.25 6.05 15.62; Al91 4.71 4.61 15.11; Al92 4.39 7.70 15.07; F110 5.46 5.89 16.30; Cl115 2.77 7.27 16.94; H116 2.76 5.89 14.36", "the path's end": "Al67 3.63 6.19 12.45; N79 3.74 6.10 14.33; N80 3.48 9.28 14.56; N83 6.24 7.83 14.62; Al89 1.25 6.05 15.62; Al91 4.70 4.61 15.12; Al92 4.39 7.70 15.06; F110 5.41 5.88 16.31; Cl115 2.71 7.36 16.94; H116 2.74 5.89 14.35"}, "notes_on_the_results": {"doubts": ["The slab is undoped, so the field of the crystal's spontaneous polarisation isn't screened by carriers. Its lowest empty level lies at its back, which narrows its gap and can take an adsorbate's electron. In the pattern that was calculated for this cell, two F in three lean into uneven bridges.", "By intermediate 1, Al85–F113 formed too. The search didn't ask for that, and the energies include it.", "By the path's end, Al92–F110 parted too. The search didn't ask for that, and the energies include it.", "Another proposed path, which might be lower, came to nothing in DFT. It reacted in another way first.", "By the path's start F108 and F112 have already moved by over 1 Å, with Al89–F108 and Al94–F112 parted. No saddle was located for that, and one may lie higher."]}, "run_times": ["search for the step's paths with the learned potential PET-MAD and D3(BJ), 2 runs (116 atoms): 6,679 to 13,761 s each on 16 vCPUs (AMD EPYC, Intel Xeon).", "starts for a second search with the learned potential PET-MAD and D3(BJ), 2 runs (116 atoms): 293 to 377 s each on 8 vCPUs (AMD EPYC).", "searches for saddles and their ends with a learned potential, and not DFT, 2 runs (116 atoms): 128 to 188 s each on one shared H100.", "single points on a second search's paths with the learned potential PET-MAD and D3(BJ), 2 runs (116 atoms): 158 to 186 s each on 4 vCPUs (AMD EPYC).", "r²SCAN+rVV10 relaxation in VASP, with the learned potential PET-MAD choosing the steps, 8 runs (114 to 116 atoms): 203 to 1,369 s each on 32 vCPUs (AMD EPYC).", "r²SCAN+rVV10 single point in VASP, after a rough start in RPBE, 17 runs (114 to 116 atoms): 193 to 757 s each on 32 vCPUs (AMD EPYC, Intel Xeon).", "r²SCAN+rVV10 relaxation of a molecule in VASP, with the learned potential PET-MAD choosing the steps (2 atoms): 57 s on 8 vCPUs (AMD EPYC).", "r²SCAN+rVV10 single point of a molecule in VASP, after a rough start in RPBE (2 atoms): 91 s on 8 vCPUs (AMD EPYC).", "r²SCAN+rVV10 search for saddles and their ends in VASP, with the learned potential PET-MAD choosing the steps, 2 runs (116 atoms): 2,963 to 16,555 s each on 32 vCPUs (AMD EPYC).", "search for the lowest product with the learned potential PET-MAD and D3(BJ) (116 atoms): 838 s on 16 vCPUs (AMD EPYC).", "r²SCAN+rVV10 relaxation in VASP, by BFGS steps, 2 runs (116 atoms): 919 to 1,037 s each on 32 vCPUs (AMD EPYC, Intel Xeon).", "rev-vdW-DF2 single point in VASP, after a rough start in RPBE, 12 runs (114 to 116 atoms): 129 to 211 s each on 16 vCPUs (AMD EPYC, Intel Xeon).", "RPBE single point in VASP, after a rough start in RPBE, 12 runs (114 to 116 atoms): 99 to 161 s each on 16 vCPUs (AMD EPYC, Intel Xeon).", "HSE06-D3(BJ) single point in VASP, after a rough start in RPBE, 12 runs (114 to 116 atoms): 228 to 556 s each on 32 vCPUs (AMD EPYC, Intel Xeon).", "rev-vdW-DF2 single point of a molecule in VASP, after a rough start in RPBE (2 atoms): 48 s on 8 vCPUs (AMD EPYC).", "RPBE single point of a molecule in VASP, after a rough start in RPBE (2 atoms): 26 s on 8 vCPUs (AMD EPYC).", "HSE06-D3(BJ) single point of a molecule in VASP, after a rough start in RPBE (2 atoms): 37 s on 8 vCPUs (AMD EPYC).", "r²SCAN+rVV10 force constants by finite differences in VASP, 10 runs (114 to 116 atoms): 1,784 to 4,502 s each on 32 vCPUs (AMD EPYC, Intel Xeon).", "r²SCAN+rVV10 force constants by finite differences in VASP (2 atoms): 359 s on 8 vCPUs (AMD EPYC)."]}